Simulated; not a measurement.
{"formula": "CsCdCo2Br8", "space_group": "R-3", "property": "magnetic ordering temperature, exchange couplings and magnons", "method": {"name": "r²SCAN linear response, with a classical Monte Carlo", "program": "The DFT code and UppASD 6.0.2", "known_error": "For each of ten metals of 3d elements in our tests, it gave too high an ordering temperature, by a factor of up to two, and for SrFeO₃ by four."}, "notes": ["These values belong to the calculated collinear order, which may well not be the real one, and another order would have others.", "The spins are turned slightly, with all the electrons free to relax, and the energy is mapped on E = −Σ J e·e over pairs of unit vectors, so a positive J favours parallel spins.", "The response is on a k-mesh of 128 points, with 252 empty bands and a smearing of 0.1 eV.", "The response leaves out the U with which the crystal was relaxed.", "The model leaves out anisotropy, which can hold a collinear order against a small gain.", "The Curie–Weiss temperature is much rougher than an ordering temperature, and can have the wrong sign where couplings compete.", "A coupling's neighbours are the number of such pairs that an atom of its first site has, on average.", "An element's sites are numbered as they come in the structure.", "The remaining notes are on the crystal's structure and ground state.", "r²SCAN+U+rVV10 can choose the wrong magnetic order, or give one to a crystal that really has none."], "caution": "Some of these results are doubtful; see the notes after them.", "structure": {"cell": {"a": 6.691, "c": 28.226}, "sites": [["Cs", "3a", 0, 0, 0], ["Cd", "3b", 0, 0, 0.5], ["Co", "6c", 0, 0, 0.2487], ["Br", "6c", 0, 0, 0.3327], ["Br", "18f", 0.0115, 0.3472, 0.777]], "relaxed_in": "r²SCAN+U+rVV10 (U = 2.3 eV on Co)", "starting_structure": "a calculated one from the Alexandria database"}, "values": {"neel_temperature_K": null, "mean_field_temperature_K": null, "curie_weiss_temperature_K": 34, "model_keeps_the_order": false, "magnon_bandwidth_meV": null, "mean_spins_with_what_they_induce_μB": {"Co": 3.49}, "chief_couplings": [{"pair": "Co–Co", "distance_Å": 6.03, "neighbours": 1, "spins": "parallel", "J_meV": 0.9}, {"pair": "Co–Co", "distance_Å": 6.03, "neighbours": 2, "spins": "opposed", "J_meV": 0.55}, {"pair": "Co–Co", "distance_Å": 6.14, "neighbours": 3, "spins": "33% opposed", "J_meV": {"from": 2.29, "to": 3.81}}, {"pair": "Co–Co", "distance_Å": 6.69, "neighbours": 2, "spins": "opposed", "J_meV": -1.12}, {"pair": "Co–Co", "distance_Å": 6.69, "neighbours": 4, "spins": "half opposed", "J_meV": -0.08}]}, "ground_state": {"method": "r²SCAN+U+rVV10", "program": "dft", "energy_above_hull_meV_per_atom": 93, "magnetic_order": "antiferromagnetic"}, "notes_on_the_results": {"notes": ["An oxide or a halide without a gap is often a false metal, whose couplings can be far from the real crystal's.", "In this calculation it is a metal. The moment on Br1 (0.15 μB) counts as induced, and not as a spin.", "All of one atom's couplings add up to: Co +5.67 meV. In such a sum each counts as positive where it favours this order. The model fades them out between 7 and 14 Å, and each sum is of the faded ones, though the chief couplings are given whole. Pairs that the crystal's symmetry relates have different couplings in this order, which no Heisenberg model on a rigid lattice would give. The couplings are therefore averaged, and then add up to: Co +3.46 meV. In the model, parallel spins lie 2.6 meV per spin below this order, with the structure held.", "Cooled in UppASD, the model ends in another collinear order, 2.6 meV per spin below this order. That gain is 60.2% of the cooled state's energy. In that state the Co–Co pairs at 6.14 Å that are opposed in this order have a mean cosine of +1.00, and the Co–Co pairs at 6.69 Å that are opposed in this order have a mean cosine of +1.00. That is for the averaged couplings. With those that were calculated, a small turn lowers this order's energy markedly, so a canted state or another order may lie lower.", "In a classical Monte Carlo (UppASD) the cooled state orders at 18 K, against 34 K in mean field. Since that state isn't the collinear order that was calculated, neither of its temperatures is given as a value. Couplings from small turns may not hold so far from the calculated order, so they suggest only that turning some spins would lower it.", "The remaining notes are on the crystal's structure and ground state.", "The ground state's Fermi level lies about 0.1 eV below a gap of about 2.7 eV, with 2 holes between them for every 24 atoms.", "The crystal comes out as a metal with its U, which suits insulators: a U favours moments, and an order of charges or orbitals that would open a gap can be missed."]}, "run_times": {"this_property": ["r²SCAN single point (24 atoms, 24 k-points, spin-polarised, light settings): 21 s on 16 vCPUs (AMD EPYC).", "r²SCAN single point with exchange couplings (24 atoms, 128 k-points, spin-polarised): 16 min on 32 vCPUs (AMD EPYC).", "UppASD, classical Heisenberg Monte Carlo temperature scan with the model's ground state (4 spins and 132 couplings per cell, supercells of some thousands of spins): 49 s on 16 vCPUs (AMD EPYC).", "Together these used 9.1 vCPU-hours."]}}